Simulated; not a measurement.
{"formula": "C9H14ClN3O3", "space_group": "P2_1", "property": "refractive index and optical absorption", "method": {"name": "r²SCAN+rVV10 by independent particles, moved to HSE06's gap, without excitons, local fields, phonons or spin–orbit coupling", "program": "dft", "known_error": "In our tests on three crystals of molecules or rare-gas atoms the refractive index was 6 to 9% too high, partly because their relaxed cells are denser than the measured ones."}, "notes": ["Local fields, which are strong in a molecule or a molecular ion, would lower the index most along its bonds, and can halve the birefringence, though they hardly changed a carbonate's.", "The onsets rest on HSE06's gap, which is too narrow in such crystals, and leave out excitons, which lower a real edge and so take back much of that error, or reverse it. In our two tests, that gap lay 0.3 and 0.4 eV above the measured edge of absorption.", "Coordinates of k are in the reciprocal axes of the conventional cell.", "The remaining notes are on the crystal's structure and ground state.", "In a crystal of molecules, the gap in r²SCAN+rVV10 was typically 35 to 45% narrower than by G₀W₀ in our tests."], "values": {"refractive_index_at_long_wavelengths": 1.7, "electronic_permittivity": 2.9, "refractive_index_at_589_nm": 1.73, "refractive_index_at_589_nm_by_polarisation": {"at 51° from a": 1.57, "along b": 1.77, "at 36° from c": 1.85}, "birefringence_at_long_wavelengths": 0.248, "birefringence_at_589_nm": 0.284, "abbe_number": 29, "onset_of_direct_absorption_at_1_per_μm_eV": 4.55, "onset_above_band_gap_eV": 0.01, "onset_of_direct_absorption_at_10_per_μm_eV": 4.55, "direct_absorption_at_589_nm_per_μm": 0, "efficiency_of_an_ideal_solar_cell_0.5_μm_thick_by_direct_absorption_percent": 0.0}, "structure": {"cell": {"a": 5.331, "b": 11.935, "c": 8.509, "beta": 105.47}, "sites": [["C", "2a", 0.0105, 0, 0.1817], ["C", "2a", 0.0139, 0.2327, 0.142], ["C", "2a", 0.0914, 0.4854, 0.4713], ["C", "2a", 0.1133, 0.5886, 0.3704], ["C", "2a", 0.1283, 0.6831, 0.7668], ["C", "2a", 0.1589, 0.1629, 0.0645], ["C", "2a", 0.2737, 0.5141, 0.6376], ["C", "2a", 0.3981, 0.618, 0.4376], ["C", "2a", 0.4708, 0.7393, 0.4233], ["H", "2a", -0.0119, 0.6572, 0.3898], ["H", "2a", 0.0124, 0.3224, 0.1256], ["H", "2a", 0.0661, 0.57, 0.2408], ["H", "2a", 0.1054, 0.9658, 0.523], ["H", "2a", 0.1692, 0.4127, 0.4221], ["H", "2a", 0.2521, 0.7308, 0.7094], ["H", "2a", 0.2484, -0.0008, 0.0249], ["H", "2a", 0.2759, 0.8084, 0.22], ["H", "2a", 0.3653, 0.4411, 0.7069], ["H", "2a", 0.3331, 0.2846, 0.9664], ["H", "2a", 0.3538, 0.7947, 0.4788], ["H", "2a", 0.3245, 0.2515, 0.511], ["H", "2a", 0.4031, 0.1475, 0.9182], ["H", "2a", 0.5151, 0.5654, 0.3787], ["O", "2a", 0.0175, 0.8985, 0.2055], ["O", "2a", 0.4374, 0.7658, 0.2568], ["O", "2a", 0.4612, 0.5878, 0.6099], ["N", "2a", 0.1281, 0.5706, 0.7443], ["N", "2a", 0.1397, 0.0503, 0.0819], ["N", "2a", 0.3065, 0.2006, 0.975], ["Cl", "2a", 0.4866, 0.9471, 0.8871]], "relaxed_in": "r²SCAN+rVV10", "starting_structure": "a measured one from the Crystallography Open Database"}, "ground_state": {"method": "r²SCAN+rVV10", "program": "dft", "energy_above_hull_meV_per_atom": 179, "magnetic_order": "none"}, "notes_on_the_results": {"notes": ["Every transition is moved up by 0.90 eV, which makes the least direct gap 4.55 eV, as in HSE06. That is also its band gap, to within 0.02 eV.", "The transition across r²SCAN+rVV10's least direct gap, at the zone-boundary point k = (0.5, 0, 0), is weak: its Kane energy 2|p|²/m is 0.36 eV, as a mean over polarisations. That is summed over the 2 transitions within about 0.03 eV of the lowest. The first transition at that point whose mean Kane energy is 1 eV or more lies 0.07 eV higher. But absorption is strong just above that gap, so the transition across the least direct gap doesn't describe the edge.", "Some polarisation reaches 1 per μm at 4.55 eV, and at 4.64 eV all of them do, a spread of 0.09 eV. The first polarisation lies at 31° from a and the last at 51° from c, 86° apart.", "Up to 12 eV, the mean ε₂, smoothed by 0.1 eV, has 5 peaks, of which the lowest in energy and the most prominent are 2.9 at 4.7 eV, 1.4 at 5.9 eV, 2.5 at 7.3 eV and 1.5 at 8.3 eV."]}, "run_times": {"this_property": ["HSE06 single point with band energies (60 atoms, 12 k-points, bands at 8 k-points): 48 s on 16 vCPUs (AMD EPYC).", "r²SCAN+rVV10 single point with independent-particle optics (60 atoms, 40 k-points, 20-point k-mesh for the optics, 224 bands, k·p interpolation between the k-points): 46 s on 16 vCPUs (AMD EPYC).", "r²SCAN+rVV10 single point with independent-particle optics (60 atoms, 40 k-points, 1 k-point for the optics, 87 empty bands): 21 s on 16 vCPUs (AMD EPYC).", "Together these used 31 vCPU-minutes."]}}